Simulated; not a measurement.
{"series": "infrared bands: dissociative adsorption, as the crystal changes (reaction: Si₂H₆(g) → Si₂H₅* + H*; face: (001)-2×1; cover of the other sites: none; site: the two atoms of one dimer)", "what_changes": "the crystal", "about": "These values are gathered from the members' own records, and the series may have further members that aren't given here. A pair of members is compared in the methods that have both. The methods disagree on it if two put it in opposite orders, each by more than any stated margin, and it's otherwise too close to tell if one is within that margin. Signs are counted likewise. A percentage is null where the mean size is within the margin. Agreement between methods doesn't show that they're right.", "quantities": [{"quantity": "the harmonic wavenumber of the mean M–H stretch of MH₂, after the step, in cm⁻¹", "methods_and_checks": ["Plane-wave PAW DFT on slabs in VASP 6.6.1, with each method's force constants at its own minimum, for the atoms around the named group alone. In the quantity's name, M stands for an added group's central atom, A for one of the face's own atoms other than C, N, O or a chalcogen, and Hal for a halogen. A mean is over r²SCAN+rVV10's modes of that motion, by our code's assignment, whatever their phase or intensity, so neither it nor a highest mode need be where a member's band peaks. The other methods' modes are matched to those. Anharmonicity, which these values lack, lowers a stretch of H by about 4%, or more if it's hydrogen-bonded. Against 31 measured bands of groups on semiconductors, r²SCAN+rVV10's wavenumbers (with anharmonicity for stretches of H, and otherwise harmonic) are a median 0.6% off, or 12 cm⁻¹, with 12 too high. 30 are within 6%, and the worst is 7% off. Of 23 differences of 20 cm⁻¹ or more between like bands, 23 have the right sign, and their median error is 30%. That passed our marks, which were a median of 2.5%, nine in ten within 6%, four signs in five, and differences to 50%."], "members": [{"member": "Si, at the two atoms of one dimer (bare Si and bare Si)", "note": "Here it mixes the Si–H stretch of SiH₂ on two Si (50%) and the Si–H stretch of SiH₂ on Si (50%).", "r²SCAN+rVV10": 2196.0, "rev-vdW-DF2": 2123.0, "PBEsol": 2119.0}, {"member": "Si₀.₂₅Ge₀.₇₅, at the two atoms of one dimer (bare Si and bare Si)", "note": "Here it's the mean Si–H stretch of SiH₂ on two Si.", "r²SCAN+rVV10": 2183.0, "rev-vdW-DF2": 2110.0, "PBEsol": 2115.0}, {"member": "Si₀.₅Ge₀.₅, at the two atoms of one dimer (bare Si and bare Si)", "note": "Here it's the mean Si–H stretch of SiH₂ on two Si.", "r²SCAN+rVV10": 2185.0, "rev-vdW-DF2": 2112.0, "PBEsol": 2120.0}, {"member": "Si₀.₇₅Ge₀.₂₅, at the two atoms of one dimer (bare Si and bare Si)", "note": "Here it mixes the Si–H stretch of SiH₂ on Si (50%) and the Si–H stretch of SiH₂ on two Si (50%).", "r²SCAN+rVV10": 2195.0, "rev-vdW-DF2": 2120.0, "PBEsol": 2117.0}], "agreement": {"margin": 10.0, "all methods": {"on_each_member's_sign": {"agree": 4, "disagree": 0}, "on_each_pair's_order": {"agree": 0, "disagree": 0, "too_close_to_tell": 6}}, "rev-vdW-DF2 against r²SCAN+rVV10": {"on_each_member's_sign": {"agree": 4, "disagree": 0}, "on_each_pair's_order": {"agree": 2, "disagree": 0, "too_close_to_tell": 4}, "mean_difference": -73.5, "mean_absolute_difference_as_percent_of_the_mean_size": 3.4, "mean_absolute_difference_in_changes_between_members_as_percent_of_their_mean_size": null}, "PBEsol against r²SCAN+rVV10": {"on_each_member's_sign": {"agree": 4, "disagree": 0}, "on_each_pair's_order": {"agree": 0, "disagree": 0, "too_close_to_tell": 6}, "mean_difference": -72.0, "mean_absolute_difference_as_percent_of_the_mean_size": 3.3, "mean_absolute_difference_in_changes_between_members_as_percent_of_their_mean_size": null}}}, {"quantity": "the harmonic wavenumber of the mean A–H stretch of AH, after the step, in cm⁻¹", "methods_and_checks": ["Plane-wave PAW DFT on slabs in VASP 6.6.1, with each method's force constants at its own minimum, for the atoms around the named group alone. In the quantity's name, M stands for an added group's central atom, A for one of the face's own atoms other than C, N, O or a chalcogen, and Hal for a halogen. A mean is over r²SCAN+rVV10's modes of that motion, by our code's assignment, whatever their phase or intensity, so neither it nor a highest mode need be where a member's band peaks. The other methods' modes are matched to those. Anharmonicity, which these values lack, lowers a stretch of H by about 4%, or more if it's hydrogen-bonded. Against 31 measured bands of groups on semiconductors, r²SCAN+rVV10's wavenumbers (with anharmonicity for stretches of H, and otherwise harmonic) are a median 0.6% off, or 12 cm⁻¹, with 12 too high. 30 are within 6%, and the worst is 7% off. Of 23 differences of 20 cm⁻¹ or more between like bands, 23 have the right sign, and their median error is 30%. That passed our marks, which were a median of 2.5%, nine in ten within 6%, four signs in five, and differences to 50%."], "members": [{"member": "Si, at the two atoms of one dimer (bare Si and bare Si)", "note": "Here it's the mean Si–H stretch of SiH on three Si.", "r²SCAN+rVV10": 2152.0, "rev-vdW-DF2": 2073.0, "PBEsol": 2086.0}, {"member": "Si₀.₂₅Ge₀.₇₅, at the two atoms of one dimer (bare Si and bare Si)", "note": "Here it's the mean Si–H stretch of SiH on two Ge and Si.", "r²SCAN+rVV10": 2152.0, "rev-vdW-DF2": 2065.0, "PBEsol": 2084.0}, {"member": "Si₀.₅Ge₀.₅, at the two atoms of one dimer (bare Si and bare Si)", "note": "Here it's the mean Si–H stretch of SiH on two Ge and Si.", "r²SCAN+rVV10": 2154.0, "rev-vdW-DF2": 2069.0, "PBEsol": 2085.0}, {"member": "Si₀.₇₅Ge₀.₂₅, at the two atoms of one dimer (bare Si and bare Si)", "note": "Here it's the mean Si–H stretch of SiH on Ge and two Si.", "r²SCAN+rVV10": 2151.0, "rev-vdW-DF2": 2069.0, "PBEsol": 2083.0}], "agreement": {"margin": 10.0, "all methods": {"on_each_member's_sign": {"agree": 4, "disagree": 0}, "on_each_pair's_order": {"agree": 0, "disagree": 0, "too_close_to_tell": 6}}, "rev-vdW-DF2 against r²SCAN+rVV10": {"on_each_member's_sign": {"agree": 4, "disagree": 0}, "on_each_pair's_order": {"agree": 0, "disagree": 0, "too_close_to_tell": 6}, "mean_difference": -83.2, "mean_absolute_difference_as_percent_of_the_mean_size": 3.9, "mean_absolute_difference_in_changes_between_members_as_percent_of_their_mean_size": null}, "PBEsol against r²SCAN+rVV10": {"on_each_member's_sign": {"agree": 4, "disagree": 0}, "on_each_pair's_order": {"agree": 0, "disagree": 0, "too_close_to_tell": 6}, "mean_difference": -67.8, "mean_absolute_difference_as_percent_of_the_mean_size": 3.1, "mean_absolute_difference_in_changes_between_members_as_percent_of_their_mean_size": null}}}, {"quantity": "the harmonic wavenumber of the mean scissor of MH₂, after the step, in cm⁻¹", "methods_and_checks": ["Plane-wave PAW DFT on slabs in VASP 6.6.1, with each method's force constants at its own minimum, for the atoms around the named group alone. In the quantity's name, M stands for an added group's central atom, A for one of the face's own atoms other than C, N, O or a chalcogen, and Hal for a halogen. A mean is over r²SCAN+rVV10's modes of that motion, by our code's assignment, whatever their phase or intensity, so neither it nor a highest mode need be where a member's band peaks. The other methods' modes are matched to those. Anharmonicity, which these values lack, lowers a stretch of H by about 4%, or more if it's hydrogen-bonded. Against 31 measured bands of groups on semiconductors, r²SCAN+rVV10's wavenumbers (with anharmonicity for stretches of H, and otherwise harmonic) are a median 0.6% off, or 12 cm⁻¹, with 12 too high. 30 are within 6%, and the worst is 7% off. Of 23 differences of 20 cm⁻¹ or more between like bands, 23 have the right sign, and their median error is 30%. That passed our marks, which were a median of 2.5%, nine in ten within 6%, four signs in five, and differences to 50%."], "members": [{"member": "Si, at the two atoms of one dimer (bare Si and bare Si)", "note": "Here it mixes the scissor of SiH₂ on two Si (51%) and the scissor of SiH₂ on Si (49%).", "r²SCAN+rVV10": 904.0, "rev-vdW-DF2": 873.0, "PBEsol": 853.0}, {"member": "Si₀.₅Ge₀.₅, at the two atoms of one dimer (bare Si and bare Si)", "note": "Here it's the mean scissor of SiH₂ on two Si.", "r²SCAN+rVV10": 911.0, "rev-vdW-DF2": 878.0, "PBEsol": 857.0}, {"member": "Si₀.₇₅Ge₀.₂₅, at the two atoms of one dimer (bare Si and bare Si)", "note": "Here it mixes the scissor of SiH₂ on two Si (51%) and the scissor of SiH₂ on Si (49%).", "r²SCAN+rVV10": 904.0, "rev-vdW-DF2": 874.0, "PBEsol": 852.0}], "agreement": {"margin": 10.0, "all methods": {"on_each_member's_sign": {"agree": 3, "disagree": 0}, "on_each_pair's_order": {"agree": 0, "disagree": 0, "too_close_to_tell": 3}}, "rev-vdW-DF2 against r²SCAN+rVV10": {"on_each_member's_sign": {"agree": 3, "disagree": 0}, "on_each_pair's_order": {"agree": 0, "disagree": 0, "too_close_to_tell": 3}, "mean_difference": -31.3, "mean_absolute_difference_as_percent_of_the_mean_size": 3.5, "mean_absolute_difference_in_changes_between_members_as_percent_of_their_mean_size": null}, "PBEsol against r²SCAN+rVV10": {"on_each_member's_sign": {"agree": 3, "disagree": 0}, "on_each_pair's_order": {"agree": 0, "disagree": 0, "too_close_to_tell": 3}, "mean_difference": -52.3, "mean_absolute_difference_as_percent_of_the_mean_size": 5.8, "mean_absolute_difference_in_changes_between_members_as_percent_of_their_mean_size": null}}}, {"quantity": "the harmonic wavenumber of the mean umbrella of MH₃, after the step, in cm⁻¹", "methods_and_checks": ["Plane-wave PAW DFT on slabs in VASP 6.6.1, with each method's force constants at its own minimum, for the atoms around the named group alone. In the quantity's name, M stands for an added group's central atom, A for one of the face's own atoms other than C, N, O or a chalcogen, and Hal for a halogen. A mean is over r²SCAN+rVV10's modes of that motion, by our code's assignment, whatever their phase or intensity, so neither it nor a highest mode need be where a member's band peaks. The other methods' modes are matched to those. Anharmonicity, which these values lack, lowers a stretch of H by about 4%, or more if it's hydrogen-bonded. Against 31 measured bands of groups on semiconductors, r²SCAN+rVV10's wavenumbers (with anharmonicity for stretches of H, and otherwise harmonic) are a median 0.6% off, or 12 cm⁻¹, with 12 too high. 30 are within 6%, and the worst is 7% off. Of 23 differences of 20 cm⁻¹ or more between like bands, 23 have the right sign, and their median error is 30%. That passed our marks, which were a median of 2.5%, nine in ten within 6%, four signs in five, and differences to 50%."], "members": [{"member": "Si₀.₂₅Ge₀.₇₅, at the two atoms of one dimer (bare Si and bare Si)", "note": "Here it's the mean umbrella of SiH₃ on Si.", "r²SCAN+rVV10": 829.0, "rev-vdW-DF2": 804.0, "PBEsol": 746.0}, {"member": "Si₀.₅Ge₀.₅, at the two atoms of one dimer (bare Si and bare Si)", "note": "Here it's the mean umbrella of SiH₃ on Si.", "r²SCAN+rVV10": 855.0, "rev-vdW-DF2": 827.0, "PBEsol": 798.0}], "agreement": {"margin": 10.0, "all methods": {"on_each_member's_sign": {"agree": 2, "disagree": 0}, "on_each_pair's_order": {"agree": 1, "disagree": 0}}, "rev-vdW-DF2 against r²SCAN+rVV10": {"on_each_member's_sign": {"agree": 2, "disagree": 0}, "on_each_pair's_order": {"agree": 1, "disagree": 0}, "mean_difference": -26.5, "mean_absolute_difference_as_percent_of_the_mean_size": 3.1, "mean_absolute_difference_in_changes_between_members_as_percent_of_their_mean_size": 11.5}, "PBEsol against r²SCAN+rVV10": {"on_each_member's_sign": {"agree": 2, "disagree": 0}, "on_each_pair's_order": {"agree": 1, "disagree": 0}, "mean_difference": -70.0, "mean_absolute_difference_as_percent_of_the_mean_size": 8.3, "mean_absolute_difference_in_changes_between_members_as_percent_of_their_mean_size": 100.0}}}]}